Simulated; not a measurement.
{"formula": "Zr3C2", "space_group": "P-3m1", "property": "electric field gradients and quadrupole couplings", "method": {"name": "r²SCAN", "program": "dft", "known_error": "In our tests on 74 crystals, none a known magnet or with a U, 83 quadrupole couplings lay typically 10% from the measured ones, but small ones can be far off, and in four salts with nearly degenerate d orbitals Fe's Mössbauer splittings were mostly 1.6 to 3 times too large."}, "notes": ["The gradients are for atoms at rest. Vzz is the tensor's principal value of largest size. A coupling is the size of eQVzz/h, for the isotope's tabulated quadrupole moment Q (Stone, IAEA, INDC(NDS)-0833, 2021). A site's number counts its element's sites in the structure's order.", "The gradients are those of the magnetic state, whose order, uneven filling of the orbitals or slight distortion can give a site a gradient or an asymmetry that the structure's symmetry forbids. Where it makes a site's atoms differ, the largest is given. An NQR line leaves out the hyperfine field of that order, which would split it."], "caution": "Some of these results are doubtful; see the notes after them.", "structure": {"cell": {"a": 3.347, "c": 8.12}, "sites": [["Zr", "1a", 0, 0, 0], ["Zr", "2d", "1/3", "2/3", 0.3177], ["C", "2d", "1/3", "2/3", 0.8263]], "relaxed_in": "r²SCAN", "starting_structure": "a calculated one from the Alexandria database"}, "values": {"sites": {"Zr1": {"Vzz_1e21_V_per_m2": 0.27, "asymmetry": 0.0, "Vzz_axis": "along c", "isotope": "91Zr", "quadrupole_coupling_size_MHz": 1.16, "highest_NQR_line_MHz": 0.349}, "Zr2": {"Vzz_1e21_V_per_m2": 2.31, "asymmetry": 0.0, "Vzz_axis": "along c", "isotope": "91Zr", "quadrupole_coupling_size_MHz": 9.83, "highest_NQR_line_MHz": 2.95}, "C": {"Vzz_1e21_V_per_m2": 0.63, "asymmetry": 0.0}}}, "ground_state": {"method": "r²SCAN", "program": "dft", "energy_above_hull_meV_per_atom": 39, "magnetic_order": "antiferromagnetic"}, "notes_on_the_results": {"notes": ["At C, a coarser mesh of k-points may change the gradient by up to a quarter, or by 0.04 × 10²¹ V/m² where it is small.", "The remaining notes are on the crystal's structure and ground state.", "The crystal lies 39 meV per atom above another structure of this formula, one from OQMD in space group Fddd.", "Only some starts reach its moments, and DFT often gives such a metal moments that the real one lacks, so this one's may not be real."]}, "run_times": {"this_property": ["r²SCAN single point with electric field gradients, 2 runs (5 atoms, spin-polarised): 33 s (2,888 k-points) and 67 s (5,760 k-points) on 16 vCPUs (AMD EPYC)."]}}